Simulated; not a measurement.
{"molecule": "Sc(SH)3", "what": "The cross section and rate for the ionisation of tris(sulfanyl)scandium by electrons, with its polarisability, in the gas", "formula": "H3S3Sc", "ligands": {"SH": "sulfanyl"}, "about": "Each species is calculated as one molecule in vacuum, in its lowest form found. Molecules are chosen to fill series, and some have never been made.", "series": ["The ions of M(SH)3, in the gas", "The ions of ScX3, in the gas", "The ions of ScCp₃₋ₙ(SH)ₙ, in the gas", "The ions of ScCl₃₋ₙ(SH)ₙ, in the gas", "The ions of Sc(SH)ₙ, in the gas"], "method": {"structure": "The lowest form found of the neutral, a singlet, from starts that the learned potential OrbMol-v2 proposed. It was relaxed in ωB97X-D3(BJ), in PySCF.", "cross_section": "The binary-encounter-Bethe (BEB) model of Kim and Rudd (Phys. Rev. A 50, 3954), a formula with no fitted constant, on the binding and kinetic energies of Hartree–Fock orbitals from PySCF 2.15.1. Those are in def2-TZVP. The level with the largest share (96%) of the orbital that ωB97X-D3(BJ)'s ion lacks is moved to ωB97M-V's vertical ionisation energy, as is any that lies above that, and the others keep Hartree–Fock's energies, which are often too deep. The rates depend strongly on those levels, so they're rougher than the peak. It's the total over all the ions that a collision gives, but leaves out excitation followed by autoionisation. Orbitals of like energies are listed together. Atoms beyond Ne have that basis uncontracted, and SBKJC core potentials, after Huo and Kim (Chem. Phys. Lett. 319, 576). Ionisation from those cores is left out.", "on_G₀W₀'s_levels": "The same sum, on ωB97X-D3(BJ)'s orbitals in that basis, with their binding energies from PySCF's G₀W₀ (density-fitted, by analytic continuation), and with no level moved. Each estimates a band of the photoelectron spectrum, without spin–orbit coupling, though beyond about 20 eV a real band often breaks up into satellites. Levels that DFT puts deeper than 40 eV only keep DFT's energies, and are marked so. A level's make-up is Löwdin's, in the free atoms' orbitals.", "dipole_and_polarisability": "ωB97M-V without its VV10 term, in PySCF, with all electrons in x2c-TZVPPall and diffuse functions. The polarisability is the electronic part alone, from the dipole in small static fields."}, "checks_against_measurements": ["On 1 measured peak cross section of a transition metal's compound, BEB on Hartree–Fock's levels is off by 0.30 Å² (2.0%), but that is too few to judge. BEB on G₀W₀'s levels is off by 9.7%.", "The rates, and the cross sections away from the peak, aren't checked.", "On 23 measured first photoelectron bands of transition metals' compounds (mostly closed shells), G₀W₀ is off by a mean of 0.25 eV (2.6%) and at most 0.7 eV, which passes the limit of 5% that was set beforehand. Their deeper levels aren't checked.", "On 16 measured polarisabilities (of hydrides, halides, three metallocenes and OsO4), ωB97M-V is off by a mean of 0.31 Å³ (3.6%), which passes the limit of 6% that was set beforehand, as do its trends. It had no case like this one, so this counts as unchecked."], "vertical_ionisation_energy_eV": {"ωB97M-V": 10.03, "PBE0-D3(BJ)": 9.53, "r²SCAN-D4": 9.28, "B2GP-PLYP-D3(BJ)": 9.96, "CCSD(T)": 10.1}, "Hartree–Fock_orbitals_[binding_eV,kinetic_eV,electrons]": [[10.6, 17.7, 6, "moved to the ionisation energy"], [11.3, 23.5, 4], [12.2, 19.2, 2], [14.5, 19.1, 2], [14.9, 18.3, 4], [25.8, 12.7, 6], [46.0, 57.1, 6], [73.7, 32.6, 2]], "BEB_cross_section_Å²": {"12 eV": 1.23, "15 eV": 3.77, "20 eV": 7.82, "30 eV": 12.4, "50 eV": 15.3, "70 eV": 15.4, "100 eV": 14.5, "200 eV": 10.9, "500 eV": 6.12, "1000 eV": 3.65}, "its_peak": {"eV": 61, "Å²": 15.5}, "BEB_rate_coefficient_for_Maxwellian_electrons_m³_per_s": {"kT = 2 eV": {"value": 6.2e-16, "with_the_methods'_highest_and_lowest_ionisation_energies": [6e-16, 9.2e-16]}, "kT = 3 eV": {"value": 4.8e-15, "with_the_methods'_highest_and_lowest_ionisation_energies": [4.7e-15, 6.3e-15]}, "kT = 5 eV": {"value": 2.8e-14, "with_the_methods'_highest_and_lowest_ionisation_energies": [2.8e-14, 3.4e-14]}, "kT = 10 eV": {"value": 1.3e-13, "with_the_methods'_highest_and_lowest_ionisation_energies": [1.3e-13, 1.4e-13]}}, "on_G₀W₀'s_levels": {"G₀W₀_levels_[binding_eV,kinetic_eV,electrons,make-up]": [[10.1, 20.0, 4, "82% S 3p"], [10.2, 17.0, 2, "98% S 3p"], [10.6, 25.6, 4, "89% S 3p"], [11.4, 20.2, 2, "83% S 3p"], [13.8, 19.3, 2, "58% S 3p, 28% H 1s"], [14.2, 18.6, 4, "56% S 3p, 23% H 1s"], [21.9, 12.9, 6, "71% S 3s"], [40.2, 56.4, 6, "99% Sc 3p", "DFT's"], [63.1, 32.2, 2, "98% Sc 3s", "DFT's"]], "BEB_cross_section_Å²": {"12 eV": 1.38, "15 eV": 4.14, "20 eV": 8.32, "30 eV": 13.3, "50 eV": 16.4, "70 eV": 16.6, "100 eV": 15.5, "200 eV": 11.6, "500 eV": 6.53, "1000 eV": 3.89}, "its_peak": {"eV": 61, "Å²": 16.7}, "BEB_rate_coefficient_for_Maxwellian_electrons_m³_per_s": {"kT = 2 eV": 6.7e-16, "kT = 3 eV": 5.1e-15, "kT = 5 eV": 3e-14, "kT = 10 eV": 1.4e-13}, "agreement": "Its first level, at 10.14 eV, is 1% above ωB97M-V's vertical ionisation energy. Its peak is 7% above that on Hartree–Fock's levels, and its rate at kT = 3 eV is 7% above theirs."}, "in_ωB97M-V": {"dipole_moment_D": 0.01, "mean_polarisability_Å³": 15.5}, "atoms_in_ωB97X-D3(BJ)_Å": "Sc 0.000 0.000 0.000; S -0.596 0.124 -2.291; H 0.687 -0.133 -2.610; S -1.640 0.368 1.672; H -2.552 0.546 0.698; S 2.235 -0.496 0.617; H 1.870 -0.406 1.909", "run_times": ["ωB97X-D3(BJ) relaxations of a neutral species, with its vibrations, and its single points in four functionals and with spin–orbit coupling, and its ions at that structure, its Hartree–Fock orbitals and its dipole in small fields, in PySCF (7 atoms): 450 s on 4 vCPUs (AMD EPYC).", "ωB97X-D3(BJ) single points of a neutral and its cation, with the neutral's Hartree–Fock orbitals and G0W0 levels, in PySCF (7 atoms): 67 s on 4 vCPUs (AMD EPYC)."]}